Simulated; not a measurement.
{"formula": "RbSb", "space_group": "P2_1/c", "property": "relaxed structure and formation energy", "method": {"name": "r²SCAN+rVV10", "program": "dft", "known_error": "On compounds with a large volume per atom in our tests, it missed measured formation enthalpies by 0.06 eV per atom and volumes by 1.7% on average. Its competing phases and elements may have used one too. Put on one zero, their energies agreed within 0.13 meV per atom in nine of ten, but about one magnetic run in fifty ended in another state."}, "notes": ["A learned potential took the relaxation's first steps, and DFT finished it. No distortion of lower symmetry was looked for, except any that an order of spins or orbitals brings, so the crystal may be unstable against one.", "The values with spin–orbit coupling rest on a further run, with no atom moved. All the others leave it out.", "The hull is built from a list of measured and predicted phases of these elements, in the same method. Most of those were relaxed by a learned potential and then loosely by DFT, which in a few left the potential's cell as it was.", "A label such as Rb1 counts that element's sites, in the structure's order.", "The formation energy is relative to bcc Rb and rhombohedral Sb.", "Without spin–orbit coupling, a narrow gap in r²SCAN+rVV10 of a compound of Sb, Te, Hg or Tl can be too wide as well as too narrow."], "structure": {"cell": {"a": 7.355, "b": 7.141, "c": 13.813, "beta": 114.13}, "sites": [["Rb", "4e", 0.2153, 0.0953, 0.3337], ["Rb", "4e", 0.2416, 0.6713, 0.5298], ["Sb", "4e", 0.3279, 0.172, 0.6282], ["Sb", "4e", 0.3279, 0.5948, 0.2843]], "relaxed_in": "r²SCAN+rVV10", "before_relaxation": {"source": "a measured one from the Crystallography Open Database", "space_group": "P2_1/c", "cell": {"a": 7.357, "b": 7.134, "c": 13.793, "beta": 114.28}, "sites": [["Rb", "4e", 0.2141, 0.0973, 0.3337], ["Rb", "4e", 0.2414, 0.6699, 0.5298], ["Sb", "4e", 0.3292, 0.1697, 0.6292], ["Sb", "4e", 0.3289, 0.5969, 0.2841]]}}, "values": {"formation_energy_eV_per_atom": -0.569, "energy_above_hull_meV_per_atom": 0, "cohesive_energy_eV_per_atom": 2.38, "band_gap_eV": 0.9, "gap_is_direct": false, "least_direct_gap_eV": 0.93, "density_g_per_cm3": 4.16, "volume_Å3_per_atom": 41.38, "magnetic_order": "none", "formation_energy_with_spin_orbit_eV_per_atom": -0.572, "band_gap_with_spin_orbit_eV": 0.86, "least_direct_gap_with_spin_orbit_eV": 0.89, "dimensions_of_bonding": 3, "is_polar": false, "nearest_neighbours_Å": {"Sb–Sb": 2.85, "Rb–Sb": 3.65}, "neighbours": {"Rb1": "6 Sb at 3.65 to 3.84 Å and 2 Rb at 4.01 and 4.02 Å [1 more Sb at 4.29 Å]", "Rb2": "6 Sb at 3.69 to 4.01 Å and 3 Rb (1 at 4.01, 1 at 4.02 and 1 at 4.11 Å) [1 more Sb at 4.49 Å]", "Sb1": "2 Sb at 2.85 and 2.88 Å (110° apart) and 6 Rb at 3.66 to 4.01 Å [1 more Rb at 4.49 Å]", "Sb2": "2 Sb at 2.85 and 2.88 Å (116° apart) and 6 Rb at 3.65 to 3.79 Å [1 more Rb at 4.29 Å]"}, "lowest_mixture_of_other_formulas": [{"formula": "Rb5Sb4", "space_group": "Cm", "share_of_atoms": 0.643, "formation_energy_eV_per_atom": -0.566, "structure_is_from": "the Materials Project"}, {"formula": "Rb2Sb3", "space_group": "Fmmm", "share_of_atoms": 0.357, "formation_energy_eV_per_atom": -0.455, "structure_is_by_analogy": true}], "energy_above_that_mixture_meV_per_atom": -43}, "measured": ["Measured at an unlisted temperature: a = 7.357 Å, b = 7.134 Å, c = 13.793 Å and β = 114.28° (Hirschle et al., Acta Crystallographica C, 2001; COD 2011948). The relaxed volume is 0.3% larger. In the measured cell, the relaxed fractional coordinates put every atom within 0.03 Å of its measured place.", "Measured on RbSb (P212121): band gap 0.88 eV.", "Measured on RbSb (phase not stated): density 4.08 g/cm³ (X-ray).", "Measured on RbSb (P212121): formation enthalpy -100 kJ/mol (298.15 K, National Bureau of Standards selected value).", "Measured: volume 41.24 Å³/atom (293 K, diffraction)."], "notes_on_the_results": {"notes": ["Another structure of this formula, a measured one (COD 7221396) in space group P2_12_12_1, lies 3 meV per atom above the crystal, which counts as a tie, and its volume is about 3% larger.", "The relaxed crystal is itself among the listed phases, one from the Materials Project, and the Materials Project or the COD lists a sample in its space group.", "No moments survive from a start with parallel spins.", "The band gap is indirect, from a point near k = (0.13, 0, −0.51) to a point near k = (0.23, 0, 0.02). At their nearest, the two edges' k-points lie 0.21 Å⁻¹ apart. The least direct gap lies at a point near k = (0.21, 0, 0.06). Here k is in the reciprocal axes of the conventional cell."]}, "run_times": {"relaxation_and_ground_state": ["r²SCAN+rVV10 single point, 2 runs (16 atoms): 17 s (24 k-points) and 46 s (18 k-points, spin-polarised) on 4 vCPUs (Intel Xeon).", "r²SCAN+rVV10 relaxation (16 atoms, 18 k-points, 7 steps): 4 s on one H100 GPU.", "r²SCAN+rVV10 relaxation (16 atoms, 60 k-points, 2 steps): 22 s on 16 vCPUs (AMD EPYC).", "r²SCAN+rVV10 single point with band energies, 2 runs (16 atoms, 36 k-points): 10 s (bands at 10 k-points) and 48 s (bands at 94 k-points) on 4 vCPUs (AMD EPYC).", "r²SCAN+rVV10 single point with band energies (16 atoms, 36 k-points, bands at 30 k-points): 23 s on 16 vCPUs (AMD EPYC).", "r²SCAN+rVV10+SOC single point with band energies (16 atoms, 24 k-points, bands at 12 k-points): 60 s on 4 vCPUs (AMD EPYC 9R45).", "Together these used 24 vCPU-minutes and 4 s of an H100."]}}